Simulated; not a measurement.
{"fragment": "Ni", "formula": "Ni", "face": "NiAl(100)", "about": "Part of a network of reactions for the thermal atomic layer deposition of NiAl on itself. The slab was cut from the crystal at rev-vdW-DF2's lattice (a = 2.881 Å), and is 8.6 Å thick, with its lowest 57% of atoms held and Al outermost. In rev-vdW-DF2 its surface energy is 26% above that of the lowest face that was tried, (110), at chemical potentials midway between those of the film's equilibria with its two neighbouring solids. In rev-vdW-DF2's tests of this slab with Cl, CO and an adatom, a finer k-mesh than the energies' moved an energy of adsorption by up to 0.02 eV (1.4%), a wider cell (where the site was the same) by 0.007 eV (0.4%), and more held layers by 0.03 eV (1.9%), where the percentages are of those energies' mean size.", "method": "Plane-wave PAW DFT. rev-vdW-DF2 made the structures and vibrations, from starts that learned potentials proposed, and r²SCAN+rVV10, optB88-vdW and RPBE are single points on those structures. optB88-vdW is close kin to rev-vdW-DF2, so their agreement shows little, and RPBE has no dispersion, so it binds large fragments too weakly. A star marks what is adsorbed. Each fragment is alone in its cell on a clean face, where a film that grows is crowded and rough. Energies are electronic, with no zero-point energy unless they say so. The slab is Al48Ni36, with its lowest 48 atoms held, in a cell of 1.00 nm² by 22.5 Å, with a dipole correction. Its k-mesh is 2×2 shifted for structures and 3×3 shifted for energies, which are extrapolated from a Gaussian smearing of 0.2 eV. Each energy had a search for lower electronic states. rev-vdW-DF2's also tested for a magnet, and the other methods have spin only where it found one. Free molecules and solids were relaxed in rev-vdW-DF2 too, in cells and meshes of their own, and each method has one cutoff for them and the slab. Atoms count as bonded within 1.22 times the sum of their covalent radii plus 0.1 Å, and hollows of different stacking aren't told apart. Wavenumbers are with the slab held still, so by the reduced mass the stretch of a bond to one of its atoms is too low, by up to about half where that atom is much the lighter.", "search": "The learned potential PET-MAD relaxed 32 starts, which were made by docking it at random sites. Another learned potential relaxed 48 more starts. DFT relaxed 1 of the proposed structures.", "known_errors": ["Against 9 binding energies of H, O and small molecules on Ru, Rh and Ir, derived from measurements, the mean absolute error was 0.33 eV (29% of the mean size) in rev-vdW-DF2, 0.49 (43%) in r²SCAN+rVV10, 0.33 (29%) in optB88-vdW and 0.29 (25%) in RPBE. In rev-vdW-DF2, all of them were too strong. RPBE's error is mostly that of NH₃ and two alkanes, which it binds too weakly or not at all. In rev-vdW-DF2, 7 differences between them of over 0.2 eV (0.61 on average) were 25% off, and 100% had the right sign. So rev-vdW-DF2 missed our pass mark (0.2 eV and 25%, with differences under 50% off and 85% right in sign). Trends between faces are barely tested. No measured case had a halogen, a precursor or a large ligand, or was on Mo or a compound.", "A random 75 early fragments were searched again, about three times as hard and from another seed. In rev-vdW-DF2 that found a state over 0.1 eV lower (3% of a mean formation energy) in 6 of them, by at most 0.8 eV. The larger ones among them had had about 50 to 65 starts on PET-MAD, where later ones have 112."], "formation_energy_eV": {"reaction": "Ni(solid) → Ni*", "rev-vdW-DF2": -0.21, "r²SCAN+rVV10": 0.05, "optB88-vdW": -0.28, "RPBE": -0.38, "range": "0.43 eV, 187% of their mean size (0.33 eV without RPBE)", "signs": "differ"}, "in_rev-vdW-DF2": {"bonded": "Ni to 4 Al", "bonds_to_the_slab_Å": {"Ni1–Al(s)": [2.36, 2.36, 2.36, 2.36]}, "bader_charge_e": -1.74, "work_function_eV": {"clean": 4.22, "with_it": 4.38}, "largest_move_of_a_slab_atom_Å": 0.17, "wavenumbers_cm-1": "165 166 167", "structure_Å": "Ni1 0.00 0.00 1.32; Al(s) 0.40 -1.97 0.08; Al(s) -0.39 1.97 0.08; Al(s) 1.97 0.39 0.08; Al(s) -1.97 -0.39 0.08"}, "run_times": ["a search for a fragment's poses with the learned potential PET-MAD (85 atoms): 40 s on 16 vCPUs (AMD EPYC).", "relaxations with a learned potential, and not DFT (85 atoms): 6 s on one shared H100.", "rev-vdW-DF2 relaxation of a slab, 2 runs (84 to 85 atoms): 53 to 288 s each on 16 vCPUs (Intel Xeon).", "rev-vdW-DF2 single point on a slab, with a search for lower electronic states, 3 runs (84 to 85 atoms): 33 to 257 s each on 16 vCPUs (AMD EPYC, Intel Xeon).", "r²SCAN+rVV10 single point on a slab, with a search for lower electronic states, 2 runs (84 to 85 atoms): 131 to 208 s each on 16 vCPUs (AMD EPYC, Intel Xeon).", "optB88-vdW single point on a slab, with a search for lower electronic states, 2 runs (84 to 85 atoms): 44 to 77 s each on 16 vCPUs (AMD EPYC, Intel Xeon).", "RPBE single point on a slab, with a search for lower electronic states, 2 runs (84 to 85 atoms): 25 to 36 s each on 16 vCPUs (AMD EPYC).", "rev-vdW-DF2 force constants of an adsorbate by finite differences in the DFT code (85 atoms): 98 s on 16 vCPUs (AMD EPYC)."]}